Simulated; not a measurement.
{"formula": "Ca2AsAt", "space_group": "R-3m", "property": "spin–orbit splittings at the band edges", "method": {"name": "r²SCAN with spin–orbit coupling", "program": "dft", "known_error": "In our tests on 11 semiconductors with no atom heavier than tellurium, r²SCAN's split-off energies were typically 5% under the measured ones (in Carrier and Wei, arXiv:cond-mat/0403409), while its gaps are usually too narrow, and its spin splittings have had only one test against measurement (Sakano et al., arXiv:1205.3005)."}, "notes": ["The bands, and so the gap, were made self-consistent with spin–orbit coupling, with no atom moved.", "The crystal has an inversion, which with time reversal keeps every level twofold, so no band's spins are split.", "Coordinates of k are in the reciprocal axes of the conventional cell.", "The remaining notes are on the crystal's structure and ground state.", "Nearly all the compounds of At from which the hull is built are copies of like elements' compounds, so a missing competing phase is likelier than usual.", "Spin–orbit coupling, left out unless a result names it, is strong in At. In our r²SCAN tests it raised four astatides' formation energies by 0.2 eV per At atom, lowered KAtF₄'s by as much, and narrowed the astatides' gaps by up to 0.9 eV.", "The gap in r²SCAN+rVV10 is typically 20 to 30% too narrow, by our tests.", "With spin–orbit coupling a gap in r²SCAN+rVV10 is usually too narrow, so it needn't be nearer the real one than the gap without."], "caution": "Some of these results are doubtful; see the notes after them.", "values": {"r²SCAN_gap_without_the_coupling_eV": 1.93, "r²SCAN_gap_with_the_coupling_eV": 1.75, "valence_top_at": "Γ", "conduction_bottom_at": "zone-boundary point k = (0, 0.5, 1)", "valence_spin_splitting_meV": 0, "valence_spin_splitting_coefficient_α_eV_Å": 0, "conduction_spin_splitting_meV": 0, "conduction_spin_splitting_coefficient_α_eV_Å": 0}, "structure": {"cell": {"a": 4.397, "c": 22.649}, "sites": [["Ca", "6c", 0, 0, 0.2703], ["As", "3a", 0, 0, 0], ["At", "3b", 0, 0, 0.5]], "relaxed_in": "r²SCAN+rVV10", "starting_structure": "a guess, made by putting other elements into another crystal's structure, with its cell estimated from like compounds, by learned potentials and a fit to DFT's volumes"}, "ground_state": {"method": "r²SCAN+rVV10", "program": "dft", "energy_above_hull_meV_per_atom": 0, "magnetic_order": "none"}, "notes_on_the_results": {"notes": ["Without the coupling, the valence edge at Γ has three levels within 433 meV. With it, the second pair of levels there lies 144 meV lower than the first, and the third 614 meV lower. The closest fit to one threefold level has a split-off energy of 345 meV. That doesn't count as a value, since levels so far apart may be unrelated, and fit by chance.", "Without the coupling, the conduction edge isn't a threefold level that lies clear of the other bands, so it gets no split-off energy."]}, "run_times": {"this_property": ["r²SCAN single point, 2 runs (4 atoms): 5 s (81 k-points) and 12 s (338 k-points) on 4 vCPUs (Intel Xeon).", "r²SCAN single point with band energies, 2 runs (4 atoms, 81 k-points): 5 s (bands at 8 k-points) and 9 s (bands at 69 k-points) on 4 vCPUs (Intel Xeon).", "r²SCAN+SOC single point with band energies (4 atoms, 81 k-points, with a search for the band edges over many further k-points): 48 s on 16 vCPUs (Intel Xeon).", "Together these used 15 vCPU-minutes."]}}